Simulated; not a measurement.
{"formula": "MgZnHfO4", "space_group": "Imma", "property": "orbital make-up of the electronic states", "method": {"name": "r²SCAN, with Löwdin's projections of the states", "program": "our DFT code", "known_error": "In our tests on 61 crystals, our DFT code and VASP agreed within 0.05 eV on a centre and 1 point on a share nine times in ten, but another choice of orbitals often changes a share by 10 to 60% of itself, and typically moves a centre by 0.1 eV, or by 0.3 for an early metal's d and 0.7 for a metal's p."}, "notes": ["Our DFT code projects the states on free atoms' orbitals, made orthogonal by Löwdin's method, and our own script averages over energy, so counts and shares are approximate.", "A shell's centre is the mean energy of the middle 80% of its filled states, over all its element's atoms, and its marks are the means around their 10% and 90% points. Its count includes its share of the bonds, so a formally empty shell has one too.", "What a shell has below the lowest energy that is counted, as in the 2s bands of N, O and F, is left out, so its count can be short.", "In our tests against measurement (in arXiv:1505.05245 and arXiv:2007.11150), r²SCAN put the d states of Zn and Cd 1.6 to 3.2 eV too high.", "Energies are from the valence-band top, and states are counted down to −12 eV, or −17 for Zn 3d. A shell may have gaps between its marks, so its centre is a mean and needn't be a level. Weight in a distant band can pull a mark far out, and the centre too.", "The shares of the highest filled and the lowest empty state are means over any states that are degenerate with them. Those within 0.3 eV can differ, since a flatter band nearby can outweigh that state.", "These states are calculated without spin–orbit coupling, which would split Hf 5d.", "The remaining notes are on the crystal's structure and ground state.", "The gap in r²SCAN is typically 20 to 30% too narrow, by our tests."], "caution": "Some of these results are doubtful; see the notes after them.", "values": {"filled_shells": {"Zn 3d": {"electrons_per_atom": 9.9, "centre_eV": -4.12, "lower_mark_eV": -4.8, "upper_mark_eV": -1.9}, "Hf 5d": {"electrons_per_atom": 1.8, "centre_eV": -3.29, "lower_mark_eV": -5.0, "upper_mark_eV": -1.4}, "O 2p": {"electrons_per_atom": 5.2, "centre_eV": -2.14, "lower_mark_eV": -4.6, "upper_mark_eV": -0.5}}, "shares_within_0.3_eV_of_the_valence_band_top_percent": {"O 2p": 90, "Zn 3d": 7, "Hf 5d": 1, "the rest": 3}, "shares_within_0.3_eV_of_the_conduction_band_bottom_percent": {"Hf 5d": 23, "O 2p": 5, "the rest": 72}, "shares_of_the_highest_filled_state_percent": {"O 2p": 89, "Zn 3d": 8, "the rest": 3}, "shares_of_the_lowest_empty_state_percent": {"Hf 5d": 20, "O 2p": 1, "the rest": 79}}, "structure": {"cell": {"a": 6.004, "b": 6.265, "c": 8.649}, "sites": [["Mg", "4c", 0.25, 0.25, 0.25], ["Zn", "4e", 0, 0.25, 0.6385], ["Hf", "4a", 0, 0, 0], ["O", "8h", 0, 0.0181, 0.2378], ["O", "8i", 0.2317, 0.25, 0.0043]], "relaxed_in": "r²SCAN", "starting_structure": "a calculated one from the Alexandria database"}, "ground_state": {"method": "r²SCAN", "program": "our DFT code", "energy_above_hull_meV_per_atom": 59, "magnetic_order": "none"}, "notes_on_the_results": {"notes": ["The rest of the states lies in shells that aren't named, such as most elements' outer s, or in no orbital, as between the atoms. At the conduction-band bottom it is so large that the named shells are a poor description. Most metals' empty p shells aren't projected on, so their neighbours' counts and shares take in part of that weight."]}, "run_times": {"this_property": ["Our DFT code, r²SCAN single point with density of states (14 atoms, 5×5×5 k-mesh, 11×11×11 k-mesh for the density of states): 20 s on 16 vCPUs (AMD EPYC)."]}}